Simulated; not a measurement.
{"subject": "A step of wet etching: the Si–B bond of SiH₂(OH)–BH₃⁻, attacked in water by peracetic acid, as an oxidant, with 3 further water molecules", "context": "The cluster is a free molecule that stands for one site of boron-doped silicon, with no lattice to hold it. The etchant is met in mixtures of HF, H₂O₂ and acetic acid. Clusters and etchants are crossed systematically, so this needn't be a workable etch, and one step's rate isn't a film's etch rate.", "cluster_smiles": "O[SiH2:1][BH3-:2]", "etchant_smiles": "[OH:3][O:4]C(C)=O", "numbered_atoms": "1 is the centre, 2 leaves it, and 3 or an atom like it attacks, and parts from 4. Protons on N, O, S and halogens are free to move, so the names are of the starting forms.", "total_charge": -1, "method": {"search": "A learned potential (OrbMol-v2), with a correction for the solvent that we fitted to DFT, searched at random for the complexes, intermediates and saddles, with protons passing directly or by way of the other molecules. It kept only paths on which the named etchant breaks the named bond, though a water may bind the centre too, and which leave the cluster's other bonds whole. So an attack by another of the molecules, on another bond or on a capping group may be faster. Most of that search ran on a quicker network that we taught to copy the potential, which then refined the lowest. All structures are closed shells, so no path by way of radicals, or of the solid's own electrons and holes, was searched.", "structures_and_vibrations": "B3LYP-D4 in PySCF, in a C-PCM continuum of water with SMD's radii (but at least 2 Å for metals), then converged the lowest candidates, followed each saddle downhill to both its ends by relaxations in short steps, and gave the vibrations, by differences of its forces. Its basis is def2-SVP on H to F, and def2-TZVP on heavier atoms without the main groups' f functions, with diffuse functions on N, chalcogens and halogens. Every structure, vibration and energy here is from DFT or beyond. ", "energies": "Final energies are single points by PySCF, in the def2-TZVPD basis with density fitting, in SMD's continuum of water at 25 °C, with SMD18's radii for Br and I and at least 2 Å for each metal. Elements past Kr have def2's scalar-relativistic core potentials, and there is no other relativity, no spin–orbit coupling and no counterpoise correction. The second continuum is C-PCM, with 1.2 times the van der Waals radii (1.32 Å for H, and at least 2.4 Å for metals) and no surface tensions. The values in a vacuum are on the same structures. There most ions with two or more negative charges don't bind their last electrons, which only the basis holds in. CCSD(T) is a composite estimate of its basis limit in a vacuum, with ωB97M-V's solvation energy added: Hartree–Fock in quadruple zeta, MP2's correlation extrapolated from triple and quadruple zeta (both by PySCF), and Psi4's DLPNO-CCSD(T) less its local MP2 in triple zeta, with its normal cut-offs, but for a tight one on pairs and looser ones on triples. The bases are jun-cc-pV(n+d)Z for H, B to F and Al to Cl, cc-pwCVnZ for the d block, and aug-cc-pwCVnZ less its highest diffuse shell for the heavier p block, with core potentials from Cu on. The d block's outer cores and the heavier p block's d shells are correlated, and other cores are frozen. On 14 small reactions of ours, the local approximation was 0.014 eV (0.6% of their mean size) from canonical CCSD(T) on average, and at most 0.04 eV (3%), and bound every complex a little too weakly.", "charges_and_bond_orders": "Charges, Wiberg's bond orders (both in intrinsic atomic orbitals) and frontier levels are ωB97M-V's in SMD. Atoms are numbered by their lines in that point's own structure, and angles are in degrees.", "free_energies": "A free energy adds to each method's energy the zero-point and thermal terms of a rigid rotor and harmonic oscillator, with Grimme's free-rotor entropy for soft modes, at 1 mol/L. Each state is the lowest arrangement that was found for it, with no symmetry number or entropy of conformers, so values are for one bond. Changes of conformer and of hydrogen bonds, the moves of protons away from an intermediate's centre or within the reactants' and products' complexes, and a metal's uptake of water are all taken to be fast.", "barriers_and_rates": "The barrier is the largest rise in free energy along the path, from the separate reactants, their complex, or any intermediate that is reached before that rise's top. B3LYP-D4, with estimated thermal terms, judges which minima off the path are so reached. But where such a minimum seemed deep enough to raise the barrier, and its way in lay within about 30 kJ/mol of that top, ωB97M-V at 25 °C settles it for all methods. Every method's barrier is along the path that is lowest by ωB97M-V, which needn't be its own lowest. Rates are Eyring's, with no tunnelling or recrossing. The continuum is that of pure water at 25 °C at every temperature, which is a rough stand-in for a hot or concentrated bath, and its own entropy is counted in the energy. Bringing molecules together costs a gas's entropy here, so a barrier from the separate reactants probably grows too fast with temperature, by roughly 15 kJ/mol in 100 K, and these rates give no reliable activation energy."}, "known_errors": "These calculations missed their check against measurements, in every method. On 31 measured rates of molecules in water, ωB97M-V's barriers are 13 kJ/mol (17%) off on average, which is over a hundredfold in rate. It orders 49 of 53 clearly different pairs of molecules' rates rightly, but its differences are about as far off as the measured ones are large. Against 19 etch rates of Si, Ge and their compounds, each taken as one site's barrier, it's 27 kJ/mol (30%) off, and orders only 16 of 21 clear pairs rightly, so it doesn't predict selectivities. Its 22 activation energies are 30 kJ/mol (51%) too low on average. No molecule tested an oxidation, fluoride's attack on Si, or any bond of Si or Ge but Si–O, and nothing tested HfO₂, ZrO₂, a low-k film or any III–V compound but AlN. In our oxidations by peroxides, ωB97M-V is on average 14 kJ/mol (about 12% of the barrier) above CCSD(T) at 100 highest saddles whose O–O is over 1.7 Å, by up to 49, but on average level with it at 292 shorter ones. So a barrier with a long O–O is probably too high, and its choice between two mechanisms with unlike O–O lengths is unreliable. The products' complex is the lowest oxidised form that was found, which may lie further steps beyond the last saddle. In our own tests, three new searches in place of the one, with an earlier and less thorough way of following them up, moved 102 barriers by 4 kJ/mol (6%) on average, 13 of them by over 10, and by at most 26. Converging and vibrating the structures again in a triple-zeta basis on every atom moved 21 smaller cases' barriers by 1.2 kJ/mol (1.4%) on average, and by at most 4. The forces leave out the grid's response. Adding it, on a finer grid, moved 34 structures' free energies by 0.3 kJ/mol on average (0.4% of a typical barrier), and by at most 3.", "separate_reactants": {"about": "The zero of every level is the cluster alone at 1 mol/L, and the etchant together with its waters at 1 mol/L, each in the continuum.", "cluster": {"centre": "Si2", "centre's_charge": 0.96, "centre's_neighbours": [{"atoms": "Si2–B1", "group": "BH₃, which leaves", "length_ang": 1.992, "bond_order": 1.02, "charge": -0.78}, {"atoms": "Si2–O3", "group": "OH", "length_ang": 1.71, "bond_order": 0.7, "charge": -0.94, "hydrogen_bonds_accepted": 0, "angle_from_the_leaving_atom": 115}, {"atoms": "Si2–H7", "group": "H", "length_ang": 1.504, "bond_order": 0.9, "charge": -0.21, "angle_from_the_leaving_atom": 117}, {"atoms": "Si2–H8", "group": "H", "length_ang": 1.509, "bond_order": 0.88, "charge": -0.23, "angle_from_the_leaving_atom": 115}], "highest_filled_eV": -8.628, "lowest_empty_eV": 1.025}, "etchant_with_its_waters": {"molecules": "C₂H₄O₃ + 3 H₂O", "highest_filled_eV": -11.032}}, "mechanism": "oxidation in one step", "lowest_path_found": [{"point": "the reactants' complex", "molecules": "C₂H₄O₃ + BSiH₆O⁻ + 3 H₂O", "free_energy_at_25_C_kJ_per_mol": {"ωB97M-V": 18.0, "PBE0-D3(BJ)": 15.9, "r²SCAN-D4": 13.6, "LC-ωPBE-D3(BJ)": 20.2, "ωB97M-V in C-PCM": 18.0}, "energy_without_thermal_terms_by_ωB97M-V_kJ_per_mol": -38.2, "centre": "Si2", "centre's_charge": 0.94, "centre's_neighbours": [{"atoms": "Si2–B3", "group": "BH₃, which leaves", "length_ang": 1.993, "bond_order": 1.02, "charge": -0.78}, {"atoms": "Si2–O1", "group": "OH", "length_ang": 1.711, "bond_order": 0.68, "charge": -0.88, "hydrogen_bonds_accepted": 1, "angle_from_the_leaving_atom": 116}, {"atoms": "Si2–H13", "group": "H", "length_ang": 1.507, "bond_order": 0.89, "charge": -0.22, "angle_from_the_leaving_atom": 115}, {"atoms": "Si2–H14", "group": "H", "length_ang": 1.503, "bond_order": 0.91, "charge": -0.2, "angle_from_the_leaving_atom": 116}], "imaginary_modes_counted_as_real_per_cm": ["28i"]}, {"point": "saddle 1", "what": "Between the two ends of its descents, Si2–O4 forms, B3–O4 forms, Si2–B3 breaks and O4–O5 breaks.", "unstable_mode_per_cm": "585i", "that_mode_mostly_changes": ["O4–O5", "B3–O4", "Si2–O4"], "free_energy_at_25_C_kJ_per_mol": {"ωB97M-V": 106.9, "PBE0-D3(BJ)": 88.9, "r²SCAN-D4": 52.6, "LC-ωPBE-D3(BJ)": 130.2, "ωB97M-V in C-PCM": 103.4}, "energy_without_thermal_terms_by_ωB97M-V_kJ_per_mol": 47.7, "centre": "Si2", "centre's_charge": 0.98, "centre's_neighbours": [{"atoms": "Si2–B3", "group": "BH₃, which leaves", "length_ang": 2.055, "bond_order": 0.87, "charge": -0.7}, {"atoms": "Si2–O1", "group": "OH", "length_ang": 1.696, "bond_order": 0.69, "charge": -0.9, "hydrogen_bonds_accepted": 1, "angle_from_the_leaving_atom": 125}, {"atoms": "Si2–O4", "group": "OH(O)", "length_ang": 2.32, "bond_order": 0.18, "charge": -0.38, "hydrogen_bonds_accepted": 0, "angle_from_the_leaving_atom": 72}, {"atoms": "Si2–H13", "group": "H", "length_ang": 1.508, "bond_order": 0.85, "charge": -0.23, "angle_from_the_leaving_atom": 100}, {"atoms": "Si2–H14", "group": "H", "length_ang": 1.496, "bond_order": 0.88, "charge": -0.22, "angle_from_the_leaving_atom": 117}], "other_changing_bonds": [{"atoms": "B3–O4", "length_ang": 2.591, "bond_order": 0.12}, {"atoms": "O4–O5", "length_ang": 1.677, "bond_order": 0.73}]}, {"point": "the products' complex", "molecules": "BC₂H₆O₂⁻ + SiH₄O₂ + 3 H₂O", "free_energy_at_25_C_kJ_per_mol": {"ωB97M-V": -480.5, "PBE0-D3(BJ)": -463.6, "r²SCAN-D4": -470.1, "LC-ωPBE-D3(BJ)": -473.2, "ωB97M-V in C-PCM": -479.6}, "energy_without_thermal_terms_by_ωB97M-V_kJ_per_mol": -548.8, "centre": "Si2", "centre's_charge": 1.38, "centre's_neighbours": [{"atoms": "Si2–B3", "group": "BH₃(O), which leaves", "length_ang": 5.938, "bond_order": 0, "charge": -0.11}, {"atoms": "Si2–O1", "group": "OH", "length_ang": 1.642, "bond_order": 0.78, "charge": -0.95, "hydrogen_bonds_accepted": 0}, {"atoms": "Si2–O4", "group": "OH", "length_ang": 1.648, "bond_order": 0.77, "charge": -0.94, "hydrogen_bonds_accepted": 0}, {"atoms": "Si2–H13", "group": "H", "length_ang": 1.478, "bond_order": 0.89, "charge": -0.2}, {"atoms": "Si2–H14", "group": "H", "length_ang": 1.485, "bond_order": 0.85, "charge": -0.23}]}], "barrier": {"at_25_C_kJ_per_mol": {"ωB97M-V": 106.9, "PBE0-D3(BJ)": 88.9, "r²SCAN-D4": 52.6, "LC-ωPBE-D3(BJ)": 130.2, "ωB97M-V in C-PCM": 103.4}, "range_over_the_methods_kJ_per_mol": 77.6, "that_range_as_percent_of_ωB97M-V's_barrier": 73, "by_ωB97M-V_it_runs": "from the separate reactants to saddle 1", "its_parts_by_ωB97M-V_kJ_per_mol": {"energy_in_a_vacuum": -7.7, "the_continuum": 55.4, "zero_point_energy": 7.2, "thermal_enthalpy": -2.0, "minus_T_times_entropy": 54.0}, "the_same_rise_by_the_structures'_B3LYP-D4_kJ_per_mol": 79.3}, "rates": [{"celsius": 25, "barrier_by_ωB97M-V_kJ_per_mol": 106.9, "log10_of_the_rate_per_second_with_1_mol_per_L_of_etchant": {"ωB97M-V": -5.9, "PBE0-D3(BJ)": -2.8, "r²SCAN-D4": 3.6, "LC-ωPBE-D3(BJ)": -10.0, "ωB97M-V in C-PCM": -5.3}, "log10_of_the_dilute_rate_constant_from_the_separate_reactants_by_ωB97M-V_L_per_mol_s": -5.9}, {"celsius": 80, "barrier_by_ωB97M-V_kJ_per_mol": 116.9, "log10_of_the_rate_per_second_with_1_mol_per_L_of_etchant": {"ωB97M-V": -4.4, "PBE0-D3(BJ)": -1.8, "r²SCAN-D4": 3.6, "LC-ωPBE-D3(BJ)": -7.9, "ωB97M-V in C-PCM": -3.9}}], "net_reaction": {"about": "That bond's reaction with the neutral reagent, between separate molecules in the continuum with no explicit water, each at 1 mol/L but for water, which is pure. The path's own products may differ from these, as by taking up water. Against eight measured equilibria, ωB97M-V's net reactions are 28 kJ/mol (109%) too favourable for the four in which HF replaces a borate's OH, and 6 (47%) off on average for the rest.", "smiles": "CC(=O)OO + [BH3-][SiH2]O >> CC(=O)O + [BH3-]O[SiH2]O", "free_energy_at_25_C_kJ_per_mol": {"ωB97M-V": -480.7, "PBE0-D3(BJ)": -458.5, "r²SCAN-D4": -462.4, "LC-ωPBE-D3(BJ)": -473.3, "CCSD(T)": -489.8, "ωB97M-V in C-PCM": -477.0}, "energy_without_thermal_terms_by_ωB97M-V_kJ_per_mol": -492.5}, "starts_in_the_search": 6806, "series": ["SiH₂(OH) bound to a dopant, in which what changes is the group that leaves", "SiH₂(OH)–BH₃⁻ with each etchant"], "structures_ang": {"the separate cluster": ["B 1.036 -0.661 -0.185", "Si -0.645 0.398 -0.329", "O -1.423 0.702 1.164", "H 1.518 -0.784 -1.320", "H 0.787 -1.776 0.290", "H 1.832 -0.053 0.545", "H -1.763 -0.203 -1.136", "H -0.500 1.759 -0.964", "H -0.841 0.617 1.934"], "the reactants' complex": ["O -2.195 -0.212 0.478", "Si -2.624 1.279 -0.244", "B -1.169 2.629 -0.424", "O -1.745 -2.296 -0.969", "O -0.582 -2.776 -0.288", "C 0.555 -2.138 -0.641", "C 1.731 -2.693 0.103", "O 0.583 -1.228 -1.446", "O 2.812 0.432 -1.195", "O -0.055 -0.305 2.131", "O 1.579 1.571 1.021", "H -1.427 -0.199 1.109", "H -3.825 1.742 0.542", "H -3.242 0.806 -1.530", "H -0.749 2.943 0.697", "H -1.656 3.627 -0.970", "H -0.255 2.173 -1.118", "H -1.982 -1.468 -0.413", "H 2.515 -2.948 -0.624", "H 2.119 -1.900 0.760", "H 1.463 -3.572 0.702", "H 2.068 -0.168 -1.418", "H 2.850 1.067 -1.926", "H 0.596 0.351 1.768", "H -0.261 0.015 3.022", "H 2.061 1.197 0.246", "H 0.836 2.071 0.626"], "saddle 1": ["O 1.373 -0.971 -0.785", "Si -0.017 -1.417 -1.650", "B -1.850 -1.789 -0.799", "O -0.886 0.611 -0.936", "O -0.552 2.254 -0.917", "C 0.687 2.531 -0.583", "C 0.954 4.017 -0.564", "O 1.545 1.701 -0.293", "O 1.893 -2.070 1.633", "O -1.229 0.701 1.708", "O -0.740 -1.890 2.394", "H 1.401 -0.009 -0.569", "H 0.398 -2.819 -2.019", "H -0.001 -0.719 -2.973", "H -2.614 -1.006 -0.263", "H -1.543 -2.719 -0.045", "H -2.322 -2.217 -1.860", "H -1.081 0.561 0.054", "H 1.906 4.210 -1.080", "H 1.063 4.324 0.488", "H 0.144 4.593 -1.028", "H 1.746 -1.717 0.716", "H 2.209 -2.977 1.508", "H -0.506 1.257 2.038", "H -1.027 -0.212 2.043", "H -1.177 -2.224 1.587", "H 0.223 -2.004 2.195"], "the products' complex": ["O 1.574 1.242 1.910", "Si 1.541 2.521 0.882", "B -0.750 -2.830 -0.297", "O 2.141 2.175 -0.614", "O -0.562 -1.479 -1.015", "C 0.550 -0.835 -1.145", "C 1.824 -1.439 -0.631", "O 0.546 0.289 -1.697", "O -0.583 -0.312 2.095", "O -2.601 1.082 0.896", "O -1.752 1.743 -1.616", "H -1.330 0.158 1.643", "H 2.439 3.559 1.429", "H 0.143 3.008 0.764", "H -0.073 -3.698 -0.848", "H -0.397 -2.720 0.884", "H -1.951 -3.081 -0.367", "H -0.948 1.175 -1.725", "H 1.732 -1.621 0.450", "H 2.673 -0.775 -0.828", "H 1.986 -2.418 -1.106", "H 1.639 1.489 -1.124", "H -0.511 -1.172 1.638", "H 0.777 0.638 1.954", "H -2.366 1.446 -2.304", "H -3.400 0.541 0.803", "H -2.339 1.314 -0.032"]}, "run_times": ["search by a learned potential (OrbMol-v2) plus a model of solvation (27 atoms): 749 s on 32 vCPUs (AMD EPYC).", "convergence of saddles, with the descents to their ends, by B3LYP-D4 in C-PCM water, in PySCF (27 atoms): 788 s on 8 vCPUs (Intel Xeon).", "relaxation of the lowest candidates by B3LYP-D4 in C-PCM water, in PySCF, 2 runs (27 atoms): 347 to 359 s each on 8 vCPUs (AMD EPYC, Intel Xeon).", "vibrations by B3LYP-D4 in C-PCM water, in PySCF, 4 runs (18 to 27 atoms): 214 to 853 s each on 16 vCPUs (AMD EPYC).", "search by a learned potential (OrbMol-v2) plus a model of solvation, 4 runs (8 to 10 atoms): 22 to 279 s each on 4 vCPUs (AMD EPYC, Intel Xeon).", "relaxation of the lowest candidates by B3LYP-D4 in C-PCM water, in PySCF, 5 runs (8 to 18 atoms): 30 to 246 s each on 4 vCPUs (AMD EPYC).", "vibrations by B3LYP-D4 in C-PCM water, in PySCF, 4 runs (8 to 10 atoms): 50 to 105 s each on 4 vCPUs (AMD EPYC).", "search by a learned potential (OrbMol-v2) plus a model of solvation (18 atoms): 634 s on 16 vCPUs (AMD EPYC).", "def2-TZVPD single points in PySCF, in four functionals in SMD water, and in ωB97M-V also in C-PCM and a vacuum, 8 runs (8 to 27 atoms): 44 to 1,113 s each on 4 vCPUs (AMD EPYC, Intel Xeon)."]}